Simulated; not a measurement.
{"formula": "ErCl3", "space_group": "C2/m", "property": "relaxed structure and formation energy", "method": {"name": "r²SCAN+rVV10", "program": "our DFT code", "known_error": "On layered crystals in our tests, it missed measured formation enthalpies by 0.08 eV per atom and volumes by 1.9% on average. Its competing phases and elements may have used one too. Put on one zero, their energies agreed within 0.13 meV per atom in nine of ten, but about one magnetic run in fifty ended in another state."}, "notes": ["The hull is built from a list of measured and predicted phases of these elements, in the same method. Most of those were relaxed by a learned potential and then loosely by DFT, which in a few left the potential's cell as it was.", "A label such as Cl1 counts that element's sites, in the structure's order.", "A real form can lie above another if it is made at high pressure or temperature. DFT can also misrank two forms, as r²SCAN puts rutile above anatase, and hcp Co above bcc.", "Er is calculated as trivalent, with its 4f electrons held in the core, so their moment and levels are left out. Its PAW file is pslibrary's, regenerated with an added f projector that was set by agreement with VASP.", "The gap in r²SCAN+rVV10 is usually too narrow, but the 4f levels that are left out, above all Pr's and Tb's, can really lie inside a wide gap, and make the real one narrower still."], "values": {"formation_energy_eV_per_atom": -2.681, "energy_above_hull_meV_per_atom": 12, "band_gap_eV": 5.18, "gap_is_direct": false, "least_direct_gap_eV": 5.27, "density_g_per_cm3": 3.92, "volume_Å3_per_atom": 29.01, "magnetic_order_without_4f_moments": "none", "dimensions_of_bonding": 2, "is_polar": false, "nearest_neighbours_Å": {"Er–Cl": 2.61}, "neighbours": {"Er": "6 Cl at 2.61 Å [ErCl₆ octahedron, angles 84 to 93°]", "Cl1": "2 Er at 2.61 Å (96° apart)", "Cl2": "2 Er at 2.61 Å (96° apart)"}, "shortest_distances_of_other_pairs_Å": {"Er–Er": 3.87}, "lowest_mixture_of_other_formulas": [{"formula": "ErCl2", "space_group": "P4_2/mnm", "share_of_atoms": 0.75, "formation_energy_eV_per_atom": -2.226, "structure_is_from": "the Materials Project"}, {"formula": "Cl2", "space_group": "Cmce", "share_of_atoms": 0.25, "formation_energy_eV_per_atom": -0.207, "structure_is_from": "the Materials Project"}], "energy_above_that_mixture_meV_per_atom": -960}, "measured": ["Measured at an unlisted temperature: a = 6.804 Å, b = 11.746 Å, c = 6.319 Å and β = 110.85° (European Physical Journal B, 2000; COD 6000034). The relaxed volume is 1.6% smaller. In the measured cell, the relaxed fractional coordinates put every atom within 0.02 Å of its measured place.", "The measured enthalpy of formation is −2.583 eV per atom, from an average of experimental values, taken here to be of the form with space group C2/m (assessed by Sanchez-Segado et al., Physical Chemistry Chemical Physics, 2021).", "The measured magnetic order is antiferromagnetic, in two 120° triangular sublattices that form opposite helices, down to 45 mK, by neutron diffraction, on a powder and a single crystal (Krämer et al., European Physical Journal B, 2000). The calculation holds the 4f electrons of Er in the core, and so leaves out their moments.", "The measured ordered moment of its Er atoms is 3.3 ± 0.1 μB, down to 45 mK, by neutron diffraction, on a powder and a single crystal (Krämer et al., European Physical Journal B, 2000). The calculation holds the 4f electrons of Er in the core, and so leaves out their moments.", "The measured Néel temperature is 0.35 K, by neutron diffraction (Krämer et al., European Physical Journal B, 2000). The calculation holds the 4f electrons of Er in the core, and so leaves out their moments.", "The measured direction of the moments is in the plane of the honeycomb layers, down to 45 mK, by neutron diffraction, on a powder and a single crystal (Krämer et al., European Physical Journal B, 2000). The calculation holds the 4f electrons of Er in the core, and so leaves out their moments.", "The measured melting point is 1049 K (quoted by Thoma, ORNL-3804, 1965).", "The measured standard entropy is 43.77 J/(K·mol of atoms) (quoted by Pan and Zhu, arXiv:2405.03515, 2024).", "A measured enthalpy of formation is usually for about 298 K, and from the elements in their standard states. It includes zero-point motion and the heat that the compound and its elements take up from 0 K, which a calculated formation energy leaves out.", "A real order can be non-collinear, or repeat over a longer distance than any of the few arrangements that are calculated.", "An ordered moment that is measured by neutrons includes the orbital part, and in an antiferromagnet is lowered by zero-point fluctuations of the spins, while a calculated one is the spin within a sphere.", "Measured: density 3.77 g/cm³ (monoclinic, 298 K, X-ray density).", "Measured: formation enthalpy -998.7 kJ/mol (298 K).", "Measured: formation enthalpy -959.2 kJ/mol, or -2.485 eV/atom (298 K).", "Measured: formation enthalpy -229.1 kcal/mol, or -2.484 eV/atom (298 K)."], "structure": {"cell": {"a": 6.743, "b": 11.64, "c": 6.32, "beta": 110.66}, "sites": [["Er", "4g", 0, 0.1663, 0], ["Cl", "4i", 0.2205, 0, 0.2508], ["Cl", "8j", 0.2414, 0.1779, 0.7561]], "relaxed_in": "r²SCAN+rVV10", "before_relaxation": {"source": "a measured one from the Crystallography Open Database", "space_group": "C2/m", "cell": {"a": 6.804, "b": 11.746, "c": 6.319, "beta": 110.85}, "sites": [["Er", "4g", 0, 0.1662, 0], ["Cl", "4i", 0.2199, 0, 0.2475], ["Cl", "8j", 0.2411, 0.1776, 0.7537]]}}, "notes_on_the_results": {"notes": ["DFT reaches this structure both by itself and after a learned potential has taken the relaxation's first steps. No distortion of lower symmetry was looked for, except any that an order of spins or orbitals brings, so the crystal may be unstable against one.", "The strongest bonds, judged by their lengths, form layers, and the shortest contact between those is Cl–Cl at 3.68 Å.", "The formation energy is relative to hcp Er (with weak ferromagnetic 5d moments in r²SCAN+rVV10; another order or stacking of that metal may lie slightly lower) and Cl₂ molecules.", "The crystal lies 12 meV per atom above another structure of this formula, one built by analogy with a form of DyCl₃, in space group Cmcm. That structure has a formation energy of −2.692 eV per atom and 23.1 Å³ per atom, and is listed with 8 atoms in its primitive cell. On its own mesh of k-points, that structure's gap is 4.0 eV in r²SCAN+rVV10.", "Formation energies here have false steps from one lanthanide to the next. The energy above the hull mostly cancels these steps. These calculations overstate the lanthanides' contraction. In our r²SCAN tests against measured cells, insulators' volumes were typically 2% too large with Pr or Nd and 1 to 2% too small with Dy to Tm, against 0.5% too large with Y, La or Lu.", "No moments survive from a start with parallel spins.", "The band gap is indirect, from Γ to the zone-boundary point k = (0, 1, 0). The least direct gap lies at the zone-boundary point k = (0, 1, 0). Here k is in the reciprocal axes of the conventional cell."]}, "run_times": {"relaxation_and_ground_state": ["Our DFT code, r²SCAN+rVV10 single point, 2 runs (8 atoms, spin-polarised): 11 s (32 k-points) and 11 s (36 k-points) on 4 vCPUs (AMD EPYC).", "Our DFT code, r²SCAN+rVV10 relaxation, 4 runs (8 atoms): from 7 s (36 k-points, 2 steps) to 15 s (32 k-points, 8 steps) on 4 vCPUs (AMD EPYC), summing to 41 s.", "Our DFT code, r²SCAN+rVV10 relaxation (8 atoms, 180 k-points, 2 steps): 8 s on 16 vCPUs (AMD EPYC).", "Our DFT code, r²SCAN+rVV10 single point with band energies (8 atoms, 36 k-points, bands at 97 k-points): 5 s on 16 vCPUs (AMD EPYC).", "Our DFT code, r²SCAN+rVV10 single point with band energies (8 atoms, 36 k-points, bands at 11 k-points): 7 s on 4 vCPUs (AMD EPYC).", "Together these used 8.1 vCPU-minutes."]}}